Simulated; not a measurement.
{"formula": "Ca2Fe5B4", "space_group": "Fmmm", "property": "electric field gradients and quadrupole couplings", "method": {"name": "r²SCAN", "program": "dft", "known_error": "In our tests on 74 crystals, none a known magnet or with a U, 83 quadrupole couplings lay typically 10% from the measured ones, but small ones can be far off, and in four salts with nearly degenerate d orbitals Fe's Mössbauer splittings were mostly 1.6 to 3 times too large."}, "notes": ["The gradients are for atoms at rest. Vzz is the tensor's principal value of largest size. A coupling is the size of eQVzz/h, for the isotope's tabulated quadrupole moment Q (Stone, IAEA, INDC(NDS)-0833, 2021). A site's number counts its element's sites in the structure's order.", "At Ca, Fe1, Fe2 and Fe3, a coarser mesh of k-points may change the gradient by up to a quarter, or by 0.04 × 10²¹ V/m² where it is small.", "The gradients are those of the magnetic state, whose order, uneven filling of the orbitals or slight distortion can give a site a gradient or an asymmetry that the structure's symmetry forbids. Where it makes a site's atoms differ, the largest is given. An NQR line leaves out the hyperfine field of that order, which would split it.", "The remaining notes are on the crystal's structure and ground state.", "r²SCAN puts the magnetic metals Cr, Fe and Co too low in energy beside many of their compounds, so one that has been made can seem unstable, most of all where that element is among its competing phases.", "r²SCAN can give a metal moments that are too large, or that the real one lacks, and can choose the wrong order."], "caution": "Some of these results are doubtful; see the notes after them.", "values": {"sites": {"Ca": {"Vzz_1e21_V_per_m2": -3.43, "asymmetry": 0.49, "isotope": "43Ca", "quadrupole_coupling_size_MHz": 3.39, "highest_NQR_line_MHz": 0.708}, "Fe1": {"Vzz_1e21_V_per_m2": 5.31, "asymmetry": 0.85}, "Fe2": {"Vzz_1e21_V_per_m2": 8.04, "asymmetry": 0.53}, "Fe3": {"Vzz_1e21_V_per_m2": 3.8, "asymmetry": 0.4}, "B": {"Vzz_1e21_V_per_m2": 0.74, "asymmetry": 0.04, "Vzz_axis": "at 82° to its shortest bond (to Fe)", "isotope": "11B", "quadrupole_coupling_size_MHz": 0.722, "highest_NQR_line_MHz": 0.361}}}, "structure": {"cell": {"a": 5.173, "b": 9.545, "c": 10.738}, "sites": [["Ca", "8i", 0, 0, 0.3485], ["Fe", "4a", 0, 0, 0], ["Fe", "8e", 0.25, 0.25, 0], ["Fe", "8f", 0.25, 0.25, 0.25], ["B", "16m", 0, 0.1651, 0.1327]], "relaxed_in": "r²SCAN", "starting_structure": "a calculated one from the Open Quantum Materials Database"}, "ground_state": {"method": "r²SCAN", "program": "dft", "energy_above_hull_meV_per_atom": 109, "magnetic_order": "ferrimagnetic", "kind_of_order_is_decided_in_this_method": false}, "notes_on_the_results": {"notes": ["Among the atoms of B, Vzz lies along 2 different directions.", "By Löwdin's projections, B's p orbital along the axis of Vzz holds 0.91 electrons, and the two across it 0.95 each on average. These counts move charge from anions to cations, so they compare only between sites with like neighbours, and to about 0.03 electron. In our tests an imbalance of under 0.2 electron followed the gradient poorly.", "Where the asymmetry is near 1, Vzz's sign and axis say little.", "The remaining notes are on the crystal's structure and ground state.", "The magnetic order is undecided, since the lowest states are too close to rank with confidence."]}, "run_times": {"this_property": ["r²SCAN single point with electric field gradients, 2 runs (11 atoms, spin-polarised): 36 s (768 k-points) and 49 s (1,536 k-points) on 16 vCPUs (AMD EPYC).", "r²SCAN single point (11 atoms, 768 k-points, spin-polarised): 41 s on 16 vCPUs (AMD EPYC).", "Together these used 34 vCPU-minutes."]}}